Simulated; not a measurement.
{"formula": "AgCuFeF6", "space_group": "C2/c", "property": "dielectric response", "method": {"name": "r²SCAN+U (U = 2.5 eV on Fe) finite displacements for the vibrations and the Born charges, by forces and Berry phases, and HSE06 perturbation theory for the electronic permittivity, at 0 K, in its magnetic order", "program": "dft", "known_error": "In our tests of this method on magnetic insulators in which HSE06 gave a value, most of them with a U, the electronic permittivity was typically 5% from the measured one (12 crystals, whose mean errors reached 10%), and the static one typically 7% (15, many measured at room temperature, whose mean errors reached 21%)."}, "notes": ["Perturbation theory here doesn't take r²SCAN with spin, so the electronic permittivity is HSE06's, on the same structure.", "The indices and the reflectance, at normal incidence, hold well below the gap and above the vibrations, and the polarisability is by Clausius and Mossotti's relation. A single permittivity is a mean over directions, and the single index and the reflectance follow from the mean electronic permittivity. The principal indices are listed lowest first, and the birefringence is their spread.", "Tensors have x along a and y in the plane of a and b, and a Born tensor is that of the atom at its site's listed position, with a row for each direction of the field. An element's sites are numbered in the structure's order.", "The listed frequencies are harmonic, at Γ and transverse, with each degenerate set given once. Stability away from Γ wasn't calculated.", "The remaining notes are on the crystal's structure and ground state.", "r²SCAN+U can choose the wrong magnetic order, or give one to a crystal that really has none."], "caution": "Some of these results are doubtful; see the notes after them.", "values": {"static_permittivity": 7.03, "electronic_permittivity": 2.51, "ionic_permittivity": 4.52, "refractive_index": 1.58, "principal_refractive_indices": [1.542, 1.593, 1.619], "birefringence": 0.076, "reflectance_below_the_gap": 0.051, "electronic_polarisability_Å3_per_formula_unit": 9.92, "static_permittivity_tensor": [[8.65, 0, -0.11], [0, 6.57, 0], [-0.11, 0, 5.88]], "electronic_permittivity_tensor": [[2.5, 0, 0.06], [0, 2.62, 0], [0.06, 0, 2.41]], "born_charges_e": [{"site": "Ag", "mean": 1.34, "tensor": [[1.21, -0.02, -0.02], [0.09, 1.37, 0.03], [-0.03, -0.13, 1.45]]}, {"site": "Cu", "mean": 2.03, "tensor": [[2.15, 0, 0.09], [0, 2.47, 0], [0.12, 0, 1.45]]}, {"site": "Fe", "mean": 3.36, "tensor": [[3.61, 0, -0.09], [0, 3.73, 0], [0.13, 0, 2.76]]}, {"site": "F1", "mean": -1.09, "tensor": [[-0.8, 0.07, -0.25], [0.09, -1.6, 0.11], [-0.27, -0.02, -0.87]]}, {"site": "F2", "mean": -1.14, "tensor": [[-1.13, 0.19, 0.01], [0.26, -1.19, 0.43], [-0.07, 0.5, -1.1]]}, {"site": "F3", "mean": -1.13, "tensor": [[-1.55, 0.3, 0.25], [0.24, -0.99, 0.31], [0.22, 0.25, -0.86]]}], "infrared_active_frequencies_cm-1": [70, 71, 74, 90, 91, 98, 108, 122, 136, 173, 174, 187, 199, 213, 244, 266, 272, 282, 345, 347, 400, 403, 435, 436, 468, 493, 521], "permittivity_that_each_adds": [0.0, 0.72, 0.17, 0.28, 0.19, 0.06, 0.14, 0.04, 0.38, 0.15, 0.68, 0.02, 0.0, 0.13, 0.1, 0.0, 0.01, 0.24, 0.02, 0.0, 0.27, 0.41, 0.13, 0.15, 0.0, 0.16, 0.06], "other_optical_frequencies_cm-1": [48, 51, 69, 105, 131, 131, 177, 179, 187, 193, 219, 242, 258, 270, 275, 336, 337, 399, 404, 434, 447, 463, 517, 532], "highest_polar_longitudinal_frequency_cm-1": 577}, "structure": {"cell": {"a": 5.482, "b": 8.914, "c": 10.154, "beta": 91.49}, "sites": [["Ag", "4a", 0, 0, 0], ["Cu", "4e", 0, 0.3313, 0.25], ["Fe", "4e", 0, 0.6687, 0.25], ["F", "8f", 0.1275, 0.4955, 0.3538], ["F", "8f", 0.1527, 0.192, 0.8663], ["F", "8f", 0.1896, 0.181, 0.3444]], "relaxed_in": "r²SCAN+U (U = 2.5 eV on Fe)", "starting_structure": "a calculated one from the Alexandria database"}, "ground_state": {"method": "r²SCAN+U", "program": "dft", "energy_above_hull_meV_per_atom": 41, "magnetic_order": "antiferromagnetic"}, "notes_on_the_results": {"notes": ["Of the 4.52 that the ions add to the mean permittivity, 0.72 comes from the vibration at 71 cm⁻¹ (kinetic energy 64% F and 31% Ag), 0.68 from that at 174 cm⁻¹ (72% F and 24% Cu) and 0.41 from that at 403 cm⁻¹ (75% F and 17% Cu). The polar vibrations' mean frequency, weighted by what each adds and taken over inverse squares, is 120 cm⁻¹.", "The lowest optical vibration's kinetic energy is 47% F, 30% Cu and 23% Fe, and the highest one's 64% F and 32% Fe.", "Where the gap without exact exchange is narrow or closed, as it is here, HSE06's electronic permittivity can be far off.", "Whether it has a gap depends on its magnetic state, since it is a metal in at least one other that was tried.", "The structure's symmetry forbids piezoelectricity.", "For comparison, the crystal was relaxed again and calculated wholly in PBEsol, with a U of 7 eV on Cu and 3.5 eV on Fe. Its volume there is 0.3% smaller. Its gap on the k-mesh is then 1.14 eV. That gives a mean electronic permittivity of 3.50 and a static one of 8.30, with the lowest vibration at 44 cm⁻¹. That relaxation, and any run in PBEsol with phonons or Berry phases, count in this record's times, but not in its values.", "The remaining notes are on the crystal's structure and ground state.", "The crystal's relaxation began in space group P-31c with 18 atoms in the primitive cell, and didn't keep that symmetry.", "The crystal has moments on Cu, which has no U, and in our tests on such compounds the gap in r²SCAN+U was typically a third of HSE06's."]}, "run_times": {"this_property": ["r²SCAN+U finite-difference Γ-point phonons with their ground state (36 atoms, 54 k-points, spin-polarised): 40 min on 16 vCPUs (Intel Xeon).", "r²SCAN+U single point with Berry-phase polarisation, 28 runs (36 atoms, 140 k-points, spin-polarised): 45 s to 4.3 min each on 16 vCPUs, summing to 67 min.", "HSE06 single point (36 atoms, 16 k-points, spin-polarised): 3.0 min on 16 vCPUs (Intel Xeon).", "HSE06 DFPT permittivity and Born charges with their ground state (36 atoms, 16 k-points, further k-points of its own for the field's response, spin-polarised): 43 min on 32 vCPUs (Intel Xeon).", "PBEsol+U single point, 3 runs (36 atoms, spin-polarised): from 13 s (24 k-points) to 36 s (90 k-points) on 16 vCPUs (AMD EPYC), summing to 64 s.", "PBEsol+U search for the lowest filling of the orbitals (36 atoms, 6 k-points, spin-polarised, light settings): 3.2 min on 4 vCPUs (AMD EPYC).", "PBEsol+U relaxation (36 atoms, 24 k-points, spin-polarised, 6 steps): 34 s on 16 vCPUs (AMD EPYC).", "PBEsol+U single point with band energies, 2 runs (36 atoms, 90 k-points, spin-polarised): 35 s (bands at 33 k-points) and 79 s (bands at 75 k-points) on 16 vCPUs (AMD EPYC).", "PBEsol+U DFPT Γ-point phonons, permittivity and Born charges with their ground state (36 atoms, 54 k-points, further k-points of its own for the field's response, spin-polarised): 15 min on 16 vCPUs (AMD EPYC).", "Together these used 57 vCPU-hours."]}}